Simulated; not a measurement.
{"formula": "Cu10Te4S13", "space_group": "Cm", "property": "point defect", "of": {"defect": "Mg on Cu's site", "site": ["Cu", "4b", 0.2147, 0.2545, 0.4976]}, "method": {"name": "r²SCAN supercell at one k-point, searched from several starting structures in PBEsol, corrected for its size, and set against HSE06's band edges", "program": "VASP 6.6.1, with our DFT code for the band edges and the permittivity, and pydefect 0.10.1 for the correction"}, "notes": ["Only the nearest neighbours are listed, so longer bonds may be left out.", "The remaining notes are on the crystal's structure and ground state.", "r²SCAN puts Cu's and Ag's filled d levels too high, so such a compound's gap is typically 0.6 to 1.1 eV too narrow, and can close."], "caution": "Some of these results are doubtful; see the notes after them.", "structure": {"cell": {"a": 10.142, "b": 14.619, "c": 8.914, "beta": 124.49}, "sites": [["Cu", "2a", 0, 0, 0], ["Cu", "2a", 0.4311, 0, 0.9897], ["Cu", "4b", 0.0952, 0.3742, 0.7456], ["Cu", "4b", 0.2147, 0.2545, 0.4976], ["Cu", "4b", 0.3305, 0.1098, 0.2265], ["Cu", "4b", 0.3356, 0.3747, 0.2451], ["Te", "2a", 0.2112, 0, 0.5283], ["Te", "2a", 0.6991, 0, 0.4696], ["Te", "4b", 0.4698, 0.2646, 0.9831], ["S", "2a", 0.2286, 0, 0.02], ["S", "2a", 0.7419, 0, 0.7711], ["S", "2a", 0.9631, 0, 0.2229], ["S", "4b", 0.0781, 0.3867, 0.9921], ["S", "4b", 0.1995, 0.2363, 0.7438], ["S", "4b", 0.3419, 0.1263, 0.4807], ["S", "4b", 0.3693, 0.3747, 0.5203], ["S", "4b", 0.453, 0.2401, 0.2453]], "relaxed_in": "r²SCAN", "starting_structure": "a calculated one from the Open Quantum Materials Database"}, "values": {"host_band_gap_eV": 1.25, "stable_charges": [1, 0], "further_charges_may_be_stable": true, "transition_levels": [{"charges": "+1/0", "above_valence_band_eV": 1.18, "below_conduction_band_eV": 0.07, "kind": "shallow donor"}], "formation_energy_with_fermi_level_at_valence_band_top_eV": {"+1": 0.07, "0": 1.25, "-1": 2.6}, "formation_energy_with_fermi_level_in_mid_gap_eV": 0.7, "growth_for_these_energies": {"favours_the_defect": "most", "chemical_potentials_from_elements_at_0_K_eV": {"Mg": -3.35, "Cu": -0.58}, "in_equilibrium_with": ["the phases into which the crystal would decompose, in its place", "solid CuS from our own calculations", "solid MgS from the Materials Project"]}}, "ground_state": {"method": "r²SCAN", "program": "our DFT code", "energy_above_hull_meV_per_atom": 19, "magnetic_order": "none"}, "notes_on_the_results": {"notes": ["Charges from +1 to −1 were calculated, in a supercell of 54 atoms whose images lie 10.1 Å apart. There, at one mean-value k-point, away from Γ, VASP relaxed 13 defect structures with PBEsol, and then, with r²SCAN, the best at each charge that the defect held. A relaxation stops, often at its first step in the second functional, once it is predicted to gain under 4 meV more in the first or 8 meV in the second, and that gain is counted. One that runs out of steps may have up to 50 meV left. The size correction (after Kumagai and Oba) uses a static permittivity of 12.5 to 13.7 by axis. Of three sites it is on the one that is lowest at a charge of +1, by 0.06 and 0.42 eV in PBEsol. Its other charges were started only there, and on another site its levels may differ. Of the six sites that Cu has, only three were calculated.", "Aligned by the mean electrostatic potential, HSE06's valence-band top lies 0.63 eV below r²SCAN's, and its conduction-band bottom 0.03 eV above r²SCAN's, whose gap is 0.58 eV with the supercell's settings. These values leave out spin–orbit coupling, which narrows the ground state's gap by 0.02 eV. Unless it is said below, a deep level stays put while those edges move, so its depth changes by that edge's shift.", "The level (+1/0) is shallow: no deeper state of its electron was found by a search that began in PBEsol, and a hydrogen-like model with a calculated band mass of 0.94 free-electron masses binds it by roughly 0.073 eV. No negative state was found to be stable in the gap (though the crossing (+1/−1) lies only 0.02 eV inside the conduction band).", "At a charge of +1, it has 4 S at 2.42 Å, where Cu had 4 S at 2.29 to 2.33 Å.", "At a charge of −1 it or the atoms near it can rearrange, but the best such structure that was found misses being stable by 0.10 eV where it comes nearest: it has 4 S at 2.40 to 2.45 Å, where Cu had 4 S at 2.29 to 2.33 Å.", "These energies put the crystal 19 meV per atom above its competing phases of other formulas, which is within the functional's error, so it is taken as level with them, which narrows the chemical potentials' range or fixes them.", "At a charge of −1 the extra electrons spread widely from each of the search's usual starting structures that settled in PBEsol, whose conduction band lies too low. So four distorted starting structures were relaxed again at a k-point where that band lies 0.27 eV higher. None gave a settled structure with those electrons localised in the gap. A DX centre isn't ruled out."], "on_the_method": {"known_error": "Twenty donors' levels were 0.15 eV from measured ones on average, but the seven deeper than 0.1 eV were 0.4 off and the worst 1.4; formation energies were 0.5 eV off for Schottky and Frenkel pairs, nearly all in halides, and a like calculation of neutral oxygen vacancies was 0.8 eV off."}}, "run_times": {"this_property": ["Our DFT code, HSE06 single point with band energies (27 atoms, 3×3×3 k-mesh, bands at 5 k-points): 6.3 min on 32 vCPUs (AMD EPYC).", "Our DFT code, r²SCAN single point with band energies (27 atoms, 32 k-points, bands at 4 k-points): 13 s on 16 vCPUs (AMD EPYC).", "Our DFT code, r²SCAN DFPT Γ-point phonons, permittivity and Born charges with their ground state (27 atoms, 45 k-points, 135-point k-mesh for the density and further k-points of its own for the field's response): 14 min on 16 vCPUs (AMD EPYC).", "pydefect, finite-size charge corrections, 12 runs: 2 s each on 4 vCPUs (AMD EPYC), summing to 24 s.", "Its runs, timed or not, include those on the perfect crystal, and any on an element, but not those behind its hull of competing phases."]}}